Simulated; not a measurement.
{"formula": "Fe5O8", "space_group": "C2/m", "property": "band gap", "method": {"name": "HSE06, without phonons or spin–orbit coupling", "program": "dft", "known_error": "In our tests on 44 magnetic insulators of 3d metals, HSE06 missed the measured gap, mostly an edge of absorption, by 0.7 eV on average, and was usually too wide."}, "notes": ["The least direct gap is taken within one spin.", "HSE06's band edges were sought on its k-mesh, at points where the ground state's bands lie at or near their edges, and where its own levels pointed to a narrower gap. So a place that symmetry doesn't fix is usually taken from those bands, and is only rough.", "HSE06 can hold up moments and open a false gap in a compound that is really a metal, as many with one d electron or a mixed valence are.", "Coordinates of k are in the reciprocal axes of the conventional cell.", "The remaining notes are on the crystal's structure and ground state.", "r²SCAN+U can choose the wrong magnetic order, or give one to a crystal that really has none."], "caution": "The crystal's structure or ground state is in some doubt; see the notes after the results.", "values": {"band_gap_eV": 1.54, "gap_type": "indirect", "valence_top_at": "zone-boundary point k = (1, 0, 0)", "conduction_bottom_at": "zone-boundary point k = (0, 0, 0.5)", "least_direct_gap_eV": 1.68, "least_direct_gap_at": "near k = (0.18, 0, 0.46)", "sizes_of_the_largest_moments_within_atomic_spheres_μB": {"Fe": 3.96, "O": 0.18}}, "structure": {"cell": {"a": 9.654, "b": 5.815, "c": 5.033, "beta": 96.66}, "sites": [["Fe", "2a", 0, 0, 0], ["Fe", "4h", 0, 0.2582, 0.5], ["Fe", "4i", 0.2924, 0, 0.9339], ["O", "4i", 0.0996, 0, 0.3271], ["O", "4i", 0.3918, 0, 0.6438], ["O", "8j", 0.1285, 0.2293, 0.8576]], "relaxed_in": "r²SCAN+U (U = 2.5 eV on Fe)", "starting_structure": "a guess, made by putting other elements into another crystal's structure, and relaxing or resizing it with learned potentials"}, "ground_state": {"method": "r²SCAN+U", "program": "dft", "energy_above_hull_meV_per_atom": 83, "band_gap_eV": 0.41, "magnetic_order": "ferrimagnetic"}, "notes_on_the_results": {"notes": ["Both edges belong to the majority spin.", "The remaining notes are on the crystal's structure and ground state.", "The crystal's relaxation moved far from the starting structure.", "Another structure of this formula, one from the Materials Project in space group P4_332, lies 8 meV per atom below the crystal."]}, "run_times": {"this_property": ["HSE06 single point with band energies (13 atoms, 50 k-points, bands at 4 k-points, spin-polarised): 33 s on 16 vCPUs (AMD EPYC)."]}}